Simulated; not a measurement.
{"formula": "ScNpS3", "space_group": "Cmcm", "property": "band gap", "method": {"name": "HSE06, without phonons or spin–orbit coupling", "program": "dft", "known_error": "We have no test on such magnets, and in our tests on four magnetic dioxides of actinides HSE06 missed the measured gap by 0.3 eV on average."}, "notes": ["Whether the gap is direct is judged in the zone of the magnetic cell, which is twice as large as the crystal's primitive cell and folds its bands.", "HSE06 with spin–orbit coupling isn't set up here for magnets.", "Spin–orbit coupling, which is left out, splits a partly filled f shell, and may change this gap markedly.", "The remaining notes are on the crystal's structure and ground state.", "A partly filled 5f shell has several states in r²SCAN, and a calculation can end in one that is up to 0.1 eV per atom above the lowest, with another gap and another ranking of the magnetic orders.", "The ground state's moments on neptunium are the spins alone, without the orbital moments that spin–orbit coupling brings. The real moments on neptunium, and their order, may be quite different, or they may vanish.", "r²SCAN puts the filled 5f levels of neptunium too high and the empty ones too low, which can close a gap.", "r²SCAN can give a metal moments that are too large, or that the real one lacks, and can choose the wrong order."], "caution": "The crystal's structure or ground state is in some doubt; see the notes after the results.", "values": {"band_gap_eV": 0.6, "gap_type": "indirect", "least_direct_gap_eV": 0.92, "band_gap_with_spin_orbit_eV": null}, "structure": {"cell": {"a": 3.791, "b": 12.188, "c": 9.265}, "sites": [["Sc", "4a", 0, 0, 0], ["Np", "4c", 0, 0.2534, 0.25], ["S", "4c", 0, 0.9204, 0.25], ["S", "8f", 0, 0.3601, 0.5597]], "relaxed_in": "r²SCAN", "starting_structure": "a guess, made by putting other elements into another crystal's structure, and relaxing or resizing it with learned potentials"}, "ground_state": {"method": "r²SCAN", "program": "dft", "energy_above_hull_meV_per_atom": 0, "band_gap_eV": 0.0, "band_gap_with_spin_orbit_eV": 0.0, "magnetic_order": "antiferromagnetic", "kind_of_order_is_decided_in_this_method": false}, "notes_on_the_results": {"notes": ["The structure was relaxed as a metal's, since r²SCAN leaves it no gap.", "The remaining notes are on the crystal's structure and ground state.", "The magnetic order is undecided, since the lowest states are too close to rank with confidence.", "In its magnetic order, a distortion shifts atoms by up to 0.01 Å, which is averaged out in the structure that is given.", "The ground state's bands, in r²SCAN, touch or overlap only slightly, and that functional can close a real gap.", "Spin–orbit coupling takes the ground state's density of states at the Fermi level from 0.05 to 0.64 per eV per atom. So large a change may come from a sharp peak, and is then unreliable."]}, "run_times": {"this_property": ["HSE06 single point with band energies, 3 runs (20 atoms, 54 k-points, bands at 5 k-points, spin-polarised): 20 to 36 min each on 32 vCPUs (Intel Xeon), summing to 89 min.", "PBEsol+U single point, 2 runs (20 atoms, 12 k-points, spin-polarised): 36 to 51 s each on 4 vCPUs (Intel Xeon).", "PBEsol+U single point (20 atoms, 12 k-points, spin-polarised): 2.5 min on 16 vCPUs (Intel Xeon).", "PBEsol+U search for the lowest filling of the orbitals (20 atoms, 12 k-points, spin-polarised, light settings): 1.8 min on 4 vCPUs (Intel Xeon).", "Together these used 48 vCPU-hours."]}}